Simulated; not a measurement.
{"formula": "Ni4IrZn3", "space_group": "Pmma", "property": "optical response and colour of a metal", "method": {"name": "r²SCAN", "program": "dft", "known_error": "In our tests on 21 metals, its reflectance near 633 nm missed the measured one by 4 percentage points in the median, but by 19 to 28 in copper, TiN and AuAl₂, and in an earlier test by 38 in VN."}, "notes": ["The spectrum is that of independent particles, without local fields or spin–orbit coupling. The free electrons' damping isn't calculated, but taken as 0.1 eV. The transitions between bands are smeared by 0.1 eV, and their lifetimes, which would smooth peaks and dips, are left out.", "A reflectance is a flat surface's at normal incidence, and the colour is that of its mirror reflection in daylight. They and ε are means over polarisations. The film is free-standing and has that mean ε, and the sunlight is AM1.5G. The sphere is far smaller than the wavelength, and a value for a range is a mean over photon energy.", "The lowest plasmon is taken as the first energy at which ε₁ rises through zero with an ε₂ under 2, or under 5 if that zero is sharp. The strongest peak of energy loss can lie far higher. Over 8 eV ε₁ often grazes zero, so the plasmon can be many eV wide, and another zero could have counted. Its energy hasn't been tested against measurement."], "structure": {"cell": {"a": 8.379, "b": 5.204, "c": 4.356}, "sites": [["Ni", "4g", 0, 0.2496, 0], ["Ni", "4k", 0.25, 0.2479, 0.3549], ["Ir", "2c", 0, 0, 0.5], ["Zn", "2d", 0, 0.5, 0.5], ["Zn", "2e", 0.25, 0, 0.8621], ["Zn", "2f", 0.25, 0.5, 0.873]], "relaxed_in": "r²SCAN", "starting_structure": "a calculated one from the Alexandria database"}, "values": {"unscreened_plasma_energy_of_free_electrons_eV": 2.54, "least_unscreened_plasma_energy_over_polarisations_eV": 1.87, "polarisation_of_plasmon_and_onset": "along b", "lowest_plasmon_eV": 13.18, "interband_onset_eV": null, "reflectance_percent": {"450 nm": 58, "550 nm": 63, "633 nm": 67, "650 nm": 67}, "permittivity_at_633_nm": {"ε1": -11, "ε2": 23}, "interband_ε2": {"0.5 eV": 116, "0.75 eV": 82, "1 eV": 55, "1.25 eV": 47, "1.5 eV": 38, "2 eV": 22, "3 eV": 11, "5 eV": 7.2}, "plasmonic_quality_−ε1/ε2_at_633_nm": 0.5, "colour_CIELAB": {"L*": 84, "a*": 1, "b*": 5, "C*": 5}, "sunlight_absorbed_by_an_opaque_piece_percent": 34, "daylight_through_a_10_nm_film_percent": 22, "width_of_hyperbolic_range_eV": 0.0, "absorption_of_a_small_sphere_in_water_um2_per_um3": {"400 to 700 nm": 16, "700 to 1350 nm": 3.4}, "mean_interband_ε2_from_800_to_2500_nm": 65}, "ground_state": {"method": "r²SCAN", "program": "dft", "energy_above_hull_meV_per_atom": 46, "magnetic_order": "none"}, "notes_on_the_results": {"notes": ["The free electrons' plasma energy is 2.54 eV (1.9 along a, 3.4 along b and 2.1 along c). The plasmon is given for light polarised along b, where the crystal conducts best. That polarisation's ε₁ first rises through zero at 4.43 eV, but with an ε₂ of 7.0 that is too damped to count as a plasmon. The lowest zero that is sharp, or has little loss, is the plasmon at 13.18 eV.", "For light polarised along b, the ε₂ of the transitions between bands is already over 1 at 0.3 eV, the lowest energy that is looked at, so no onset is given. A clear window, in which it stays under 1 just above the plasmon, is looked for only where the plasmon lies under 5 eV.", "At 633 nm, depending on the polarisation, it reflects 65% along a, 67% along b and 68% along c, a contrast of 3 points.", "The absorption of a small sphere of it in water has no strong, clear peak between 0.5 and 5 eV, but rises to 67 μm² per μm³ by 5 eV. The sphere's plasmon needs ε₁ near −3.5 and a small ε₂.", "From 0.96 eV to 1.33 eV, ε₁ is negative for one polarisation and positive for another, and that is the widest of several such stretches. But to count as hyperbolic it has to be larger in size than ε₂ in both, and no such range is 0.05 eV wide. Within that stretch it comes nearest at 1.16 eV, where ε is −9.5 + 47i along a, −20 + 58i along b and 5.0 + 46i along c."]}, "run_times": {"this_property": ["r²SCAN single point with independent-particle optics (16 atoms, 320 k-points, 160-point k-mesh for the optics, 238 bands, k·p interpolation between the k-points): 5.8 min on 4 vCPUs (Intel Xeon)."]}}